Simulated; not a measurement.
{"formula": "SnGeO4", "space_group": "I4_1md", "property": "point defect", "of": {"defect": "O vacancy", "site": ["O", "8b", 0, 0.1944, 0.7327]}, "method": {"name": "HSE06 supercell at one k-point, with the atoms held where r²SCAN left them after a search in PBEsol, and corrected for its size", "program": "VASP 6.6.1, with our DFT code for the band gap and the permittivities, and pydefect 0.10.1 for the correction", "known_error": "Seven anion vacancies' levels were 0.5 eV from measured ones on average."}, "notes": ["VASP then ran HSE06 on four of the defect's structures and on the perfect cell, with the atoms held. Those are the states that were stable in r²SCAN or might become so, and the hybrid hasn't tested any other charge. The valence-band top is the perfect cell's highest level, moved by r²SCAN's step from its k-point to the true top, and the gap of 3.1 eV is HSE06's by our DFT code. These values leave out spin–orbit coupling, which hardly changes the ground state's gap.", "The remaining notes are on the crystal's structure and ground state.", "The gap of an oxide of Zn, Cd, In or tetravalent Sn in r²SCAN is often half the real one."], "caution": "Some of these results are doubtful; see the notes after them.", "values": {"host_band_gap_eV": 3.06, "stable_charges": null, "transition_levels": [{"charges": "+2/0", "above_valence_band_eV": null, "below_conduction_band_eV": null}]}, "structure": {"cell": {"a": 6.506, "c": 6.074}, "sites": [["Sn", "4a", 0, 0, 0], ["Ge", "4a", 0, 0, 0.497], ["O", "8b", 0, 0.1902, 0.2671], ["O", "8b", 0, 0.1944, 0.7327]], "relaxed_in": "r²SCAN", "starting_structure": "a calculated one from the Alexandria database"}, "ground_state": {"method": "r²SCAN", "program": "our DFT code", "energy_above_hull_meV_per_atom": 50, "magnetic_order": "none"}, "notes_on_the_results": {"notes": ["Charges from +2 to 0 were calculated, in a supercell of 96 atoms whose images lie 11.0 Å apart. There, at one mean-value k-point, away from Γ, VASP relaxed eight defect structures with PBEsol, and then, with r²SCAN, the best at each charge that the defect held. A relaxation stops, often at its first step in the second functional, once it is predicted to gain under 4 meV more in the first or 8 meV in the second, and that gain is counted. One that runs out of steps may have up to 50 meV left. The size correction (after Kumagai and Oba) uses a static permittivity of 10.1 to 17.8 by axis. Of two sites it is on the one that is lowest at a charge of +2, by 0.24 eV in PBEsol. Its other charges were started only there, and on another site its levels may differ.", "As the Fermi level rises through the gap, the defect's charge seems to go from +2 to 0. (+2/0) isn't settled: at a charge of +1, the study in r²SCAN, with self-interaction taken out, traps its electron, and the hybrid binds it less than that study does, and by under 0.6 eV if at all, on a structure from that study. Whatever that state's energy, the charges +2 and 0 cross 2.56 eV above the valence-band top and 0.50 eV below the conduction-band bottom. The charge of 0 may not be stable at all, since the state at a charge of +1 may lie lower. No negative state was found to be stable in the gap.", "Counting from the valence-band top, the study from r²SCAN's energies, in the same gap, has (+2/+1) at 2.34 eV; (+1/0) unsettled at 2.60 eV. That study's energy at a charge of +1 isn't plain r²SCAN's, whose self-interaction tends to spread a carrier. The trapped electron's energy is taken from its orbital, as calculated in the same structure without that carrier. Not all of that study's levels are settled.", "At a charge of +2, its 2 nearest Ge (at first 1.91 to 1.99 Å away) move about 0.25 Å outwards, and its nearest Sn (at first 2.06 Å away) moves about 0.15 Å outwards. At a charge of 0, its 2 nearest Ge (at first 1.91 to 1.99 Å away) move by up to 0.3 Å outwards, and its nearest Sn (at first 2.06 Å away) moves about 0.2 Å inwards.", "With self-interaction taken out, the study in r²SCAN traps an electron 0.71 eV from the conduction-band bottom, at a charge of +1. Methods can differ by half an eV or more on such a carrier, even on one structure.", "No run was made at a negative charge, since the search stops where PBEsol shows no level of the defect's own for more electrons, so such a state isn't ruled out.", "These further numbers aren't settled. A state at a charge of +1 isn't counted, since a carrier is bound less than in r²SCAN with its self-interaction taken out. If it is counted, then by HSE06's own states, at +2, +1 and 0, the metastable (+2/+1) lies 0.32 eV below the conduction-band bottom.", "HSE06 often makes so wide a gap too narrow, by a few tenths of an eV or, in the widest, by over 2 eV, so levels may lie further from one edge or both than is given, and one just inside the true gap may be missed."]}, "run_times": {"this_property": ["Our DFT code, r²SCAN single point (12 atoms, 4×4×4 k-mesh): 8 s on 4 vCPUs (AMD EPYC).", "Our DFT code, HSE06 single point (12 atoms, 4×4×4 k-mesh): 16 s on 16 vCPUs (AMD EPYC).", "Our DFT code, r²SCAN single point with band energies (12 atoms, 192 k-points, bands at 4 k-points): 11 s on 4 vCPUs (AMD EPYC).", "Our DFT code, r²SCAN DFPT Γ-point phonons, permittivity and Born charges with their ground state (12 atoms, 5×5×5 k-mesh, further k-points of its own for the field's response): 35 s on 16 vCPUs (AMD EPYC).", "pydefect, finite-size charge corrections, 17 runs: 2 to 5 s each on 4 vCPUs, summing to 52 s.", "Its runs, timed or not, include those on the perfect crystal, and the semilocal search for the defect's structures."]}}